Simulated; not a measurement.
{"material": "NbSn₂ on Si(001)", "family": "metallic compounds on silicon and germanium", "design": {"semiconductor": "Si", "face": "(001)", "contact": "NbSn2"}, "name": "NbSn₂ on Si(001)", "semiconductor": "Si", "semiconductor_face": "(001)", "contact": "NbSn2", "contact_structure": "relaxed from COD 1528219", "contact_space_group": "Fddd", "spin": "none, so any magnetic order is left out", "terminating_element": null, "segregated_element": null, "method": "Periodic cells of alternating semiconductor and contact, each with two interfaces and its own orientation of the contact, which takes the strain. The learned potential PET-MAD chose each cell's endings and arrangement. Our DFT code then relaxed all but the semiconductor's middle in r²SCAN (PAW, 480 eV). A barrier joins r²SCAN's Fermi level to the bulk's HSE06 band edges through the electrostatic potential in that middle, with spin–orbit coupling in the valence edge. It and the interface energy are means of the cell's two interfaces. The interface energy is against the bulk semiconductor and the strained contact, whose strain energy is the learned potential's, at the chemical potentials given, which are in the middle of any range that is left free, and against the pure element for any added atoms. That with no reservoir has each cell at the potentials that favour it least, of those that the two crystals allow. A relaxation has settled once its forces are under 0.12 eV/Å and the next step promises under 0.03 eV, or once they are under 0.35 eV/Å and two steps have gained under 0.03 eV.", "check_against_measurements": {"summary": "This method failed its comparison with measurements on such contacts. Against published barriers of 12 compound contacts on Si and Ge, half of them sputtered nitrides and most with one reading, it was 0.30 eV off (root mean square). The difference between two contacts was 0.36 eV off, which is worse than the 0.26 eV of predicting none, and had the right sign in only 7 of 18 pairs that differ by 0.2 eV or more. Three of the nitrides, including the worst miss, had an amorphous layer at the interface, which the calculation lacks, but it fails without them too. SiGe and interface energies are unchecked. So these values are this method's, and aren't known to be a real contact's.", "properties": {}}, "notes": ["with one cell, the barrier is that of the arrangement found, and another search could give a different one", "every interface is clean and at 0 K; the search lets the outer 3 to 4 Å of each crystal mix, which for a reactive metal can take up most or all of the contact, as that may be only 11 Å thick", "the search is short and can miss the lowest arrangement, and the barriers have no image lowering or band bending", "the k-mesh is shifted to leave out the zone's centre, so states at a band's very edge aren't sampled; a negative barrier means that the Fermi level lies in the band, and its size is rough", "VASP supplied the band edges' small steps from the k-mesh to the true extrema, and the spin–orbit shift"], "caution": "Some of these results are doubtful; see the notes after them.", "electron_barrier_eV": 0.28, "hole_barrier_eV": 0.84, "hse06_band_gap_eV": 1.12, "interface_energy_J_per_m2": 1.05, "interface_energy_with_no_reservoir_J_per_m2": 1.13, "values_are": "means over the cells", "cells_without_a_result": 0, "barrier_standard_error_eV": 0.18, "barrier_standard_error_is": "from the difference between a cell's two interfaces", "chemical_potentials_against_the_elements_eV": {"Si": 0.0, "Nb": -0.3, "Sn": -0.15}, "cells": [{"contact_face": "(011)", "contact_strains_percent": [0.8, -4.6], "area_angstrom2": 59.2, "formula": "Nb14Si68Sn24", "electron_barrier_eV": 0.28, "hole_barrier_eV": 0.84, "interface_energy_J_per_m2": 1.05, "rough_electron_barriers_at_the_semiconductors_upper_and_lower_faces_from_the_field_in_its_middle_eV": [0.1, 0.45], "depth_of_the_deepest_atom_whose_bonding_differs_from_the_bulks_angstrom": 4.2, "k_mesh": [6, 4, 1], "largest_force_eV_per_angstrom": 0.116, "relaxation_settled": true, "thickest_mixed_layer_angstrom": 0.9, "contact_atoms": 38, "contact_atoms_over_3.6_angstrom_from_the_semiconductors": 24, "structure_from_the_learned_potential": {"lattice_angstrom": [[3.846, 3.846, 0.0], [-7.693, 7.693, 0.0], [-0.048, 3.138, 36.773]], "species": ["Sn", "Sn", "Nb", "Nb", "Sn", "Sn", "Sn", "Nb", "Sn", "Nb", "Sn", "Sn", "Si", "Si", "Si", "Si", "Si", "Si", "Si", "Si", "Si", "Si", "Si", "Si", "Si", "Si", "Si", "Si", "Si", "Si", "Si", "Si", "Si", "Si", "Si", "Si", "Si", "Si", "Si", "Si", "Si", "Si", "Si", "Si", "Si", "Si", "Si", "Si", "Si", "Si", "Si", "Si", "Si", "Si", "Si", "Si", "Si", "Si", "Si", "Si", "Si", "Si", "Si", "Si", "Si", "Si", "Si", "Si", "Si", "Si", "Si", "Si", "Si", "Si", "Si", "Si", "Nb", "Si", "Si", "Si", "Si", "Nb", "Sn", "Sn", "Nb", "Nb", "Sn", "Sn", "Sn", "Sn", "Nb", "Nb", "Sn", "Sn", "Sn", "Sn", "Nb", "Nb", "Sn", "Sn", "Sn", "Sn", "Nb", "Nb", "Sn", "Sn"], "cartesian_positions_angstrom": [[-3.75, 10.264, -16.122], [-2.911, 3.474, -15.981], [-6.281, 8.947, -15.676], [-1.532, 5.972, -15.528], [0.579, 3.974, -15.426], [-4.237, 6.79, -15.322], [-0.861, 1.482, -13.969], [-6.303, 7.285, -13.473], [-2.02, 8.129, -13.452], [0.255, 5.948, -13.276], [-5.157, 9.947, -13.196], [-1.893, 4.303, -13.082], [-4.172, 7.67, -11.739], [0.549, 3.804, -11.711], [-0.145, 7.764, -11.502], [-7.472, 7.665, -11.317], [0.093, 5.721, -10.301], [-3.89, 5.846, -10.231], [0.006, 2.025, -10.2], [-3.905, 9.493, -10.153], [-1.894, 5.762, -8.943], [-1.906, 1.987, -8.849], [-1.947, 9.586, -8.832], [1.898, 1.923, -8.788], [-1.897, 7.656, -7.504], [-1.925, 3.889, -7.496], [1.93, 3.883, -7.488], [-5.792, 7.673, -7.466], [-0.01, -0.0, -6.108], [0.0, 3.86, -6.13], [0.006, 7.695, -6.122], [-3.836, 7.681, -6.137], [0.0, 1.923, -4.76], [0.0, 5.77, -4.76], [-3.846, 5.77, -4.76], [-3.846, 9.616, -4.76], [-5.77, 5.77, -3.4], [1.923, 1.923, -3.4], [-1.923, 1.923, -3.4], [-1.923, 5.77, -3.4], [-5.77, 7.693, -2.04], [1.923, 3.846, -2.04], [-1.923, 3.846, -2.04], [-1.923, 7.693, -2.04], [0.0, 7.693, -0.68], [-3.846, 7.693, -0.68], [0.0, 0.0, -0.68], [0.0, 3.846, -0.68], [-3.846, 5.77, 0.68], [-3.846, 9.616, 0.68], [0.0, 1.923, 0.68], [0.0, 5.77, 0.68], [-1.923, 1.923, 2.04], [-1.923, 5.77, 2.04], [-1.923, 9.616, 2.04], [-5.77, 9.616, 2.04], [-1.923, 3.846, 3.4], [-1.923, 7.693, 3.4], [-5.77, 7.693, 3.4], [1.923, 3.846, 3.4], [0.0, 0.0, 4.76], [0.0, 3.846, 4.76], [-3.846, 3.846, 4.76], [-3.846, 7.693, 4.76], [0.009, 1.912, 6.08], [-0.061, 5.763, 6.133], [-3.865, 5.778, 6.091], [-3.796, 9.623, 6.176], [1.923, 5.706, 7.394], [-5.791, 9.586, 7.473], [-2.003, 5.792, 7.498], [-5.687, 5.85, 7.553], [-2.047, 3.804, 8.771], [-1.939, 7.739, 8.866], [1.956, 3.804, 8.837], [-5.659, 7.744, 9.016], [-0.078, 1.934, 9.412], [-0.069, 4.52, 9.906], [-0.062, 6.873, 10.004], [-3.802, 10.921, 10.23], [-3.722, 8.408, 10.256], [-1.823, 3.586, 11.486], [-3.716, 5.737, 11.684], [1.358, 2.498, 11.913], [-1.766, 7.603, 11.973], [-0.802, 0.86, 12.249], [0.254, 5.433, 12.626], [-2.671, 10.259, 12.76], [-3.96, 7.821, 14.11], [-1.124, 2.93, 14.269], [-2.012, 5.671, 14.3], [-6.692, 8.648, 14.48], [-0.668, 8.185, 14.821], [2.327, 3.483, 14.956], [-2.508, 10.156, 16.283], [0.307, 5.414, 16.159], [-5.017, 8.82, 16.722], [-2.176, 4.045, 16.674], [-3.0, 6.73, 17.014], [-0.052, 1.927, 17.102], [2.398, 3.32, 18.546], [-0.55, 8.105, 18.526], [-3.233, 8.928, 18.922], [1.535, 6.055, 18.822], [-0.964, 4.704, 19.31], [-5.734, 7.576, 19.348]]}, "structure_relaxed_in_r2scan": {"lattice_angstrom": [[3.846, 3.846, 0.0], [-7.693, 7.693, 0.0], [-0.011, 3.084, 36.767]], "species": ["Sn", "Sn", "Nb", "Nb", "Sn", "Sn", "Sn", "Nb", "Sn", "Nb", "Sn", "Sn", "Si", "Si", "Si", "Si", "Si", "Si", "Si", "Si", "Si", "Si", "Si", "Si", "Si", "Si", "Si", "Si", "Si", "Si", "Si", "Si", "Si", "Si", "Si", "Si", "Si", "Si", "Si", "Si", "Si", "Si", "Si", "Si", "Si", "Si", "Si", "Si", "Si", "Si", "Si", "Si", "Si", "Si", "Si", "Si", "Si", "Si", "Si", "Si", "Si", "Si", "Si", "Si", "Si", "Si", "Si", "Si", "Si", "Si", "Si", "Si", "Si", "Si", "Si", "Si", "Nb", "Si", "Si", "Si", "Si", "Nb", "Sn", "Sn", "Nb", "Nb", "Sn", "Sn", "Sn", "Sn", "Nb", "Nb", "Sn", "Sn", "Sn", "Sn", "Nb", "Nb", "Sn", "Sn", "Sn", "Sn", "Nb", "Nb", "Sn", "Sn"], "cartesian_positions_angstrom": [[-3.769, 10.331, -16.15], [-2.89, 3.527, -16.03], [-6.273, 8.99, -15.691], [-1.49, 6.019, -15.494], [0.557, 3.992, -15.456], [-4.238, 6.751, -15.27], [-0.843, 1.512, -13.965], [-6.348, 7.333, -13.482], [-2.036, 8.16, -13.424], [0.304, 5.914, -13.221], [-5.134, 9.97, -13.207], [-1.964, 4.394, -13.125], [-4.161, 7.666, -11.733], [0.579, 3.788, -11.726], [-0.186, 7.76, -11.476], [-7.458, 7.642, -11.292], [0.08, 5.714, -10.3], [-3.886, 5.858, -10.215], [-0.001, 2.012, -10.2], [-3.896, 9.473, -10.136], [-1.895, 5.758, -8.934], [-1.917, 1.979, -8.849], [-1.943, 9.574, -8.812], [1.899, 1.916, -8.788], [-1.894, 7.648, -7.492], [-1.927, 3.882, -7.49], [1.931, 3.875, -7.486], [-5.799, 7.669, -7.461], [-0.013, -0.002, -6.104], [0.001, 3.857, -6.129], [0.009, 7.693, -6.116], [-3.841, 7.682, -6.136], [0.0, 1.923, -4.76], [0.0, 5.77, -4.76], [-3.846, 5.77, -4.76], [-3.846, 9.616, -4.76], [-5.77, 5.77, -3.4], [1.923, 1.923, -3.4], [-1.923, 1.923, -3.4], [-1.923, 5.77, -3.4], [-5.77, 7.693, -2.04], [1.923, 3.846, -2.04], [-1.923, 3.846, -2.04], [-1.923, 7.693, -2.04], [0.0, 7.693, -0.68], [-3.846, 7.693, -0.68], [0.0, 0.0, -0.68], [0.0, 3.846, -0.68], [-3.846, 5.77, 0.68], [-3.846, 9.616, 0.68], [0.0, 1.923, 0.68], [0.0, 5.77, 0.68], [-1.923, 1.923, 2.04], [-1.923, 5.77, 2.04], [-1.923, 9.616, 2.04], [-5.77, 9.616, 2.04], [-1.923, 3.846, 3.4], [-1.923, 7.693, 3.4], [-5.77, 7.693, 3.4], [1.923, 3.846, 3.4], [0.0, 0.0, 4.76], [0.0, 3.846, 4.76], [-3.846, 3.846, 4.76], [-3.846, 7.693, 4.76], [0.016, 1.911, 6.098], [-0.087, 5.774, 6.1], [-3.866, 5.776, 6.107], [-3.788, 9.623, 6.161], [1.876, 5.689, 7.35], [-5.757, 9.555, 7.475], [-1.995, 5.799, 7.52], [-5.698, 5.82, 7.573], [-2.067, 3.775, 8.725], [-1.983, 7.735, 8.943], [1.926, 3.826, 8.783], [-5.665, 7.729, 9.013], [-0.108, 1.943, 9.426], [-0.083, 4.546, 9.841], [-0.037, 6.875, 9.977], [-3.838, 10.945, 10.21], [-3.787, 8.483, 10.291], [-1.7, 3.361, 11.382], [-3.576, 5.657, 11.677], [1.474, 2.348, 11.869], [-1.78, 7.686, 11.893], [-0.827, 0.828, 12.256], [0.229, 5.345, 12.607], [-2.623, 10.259, 12.737], [-3.958, 7.809, 14.14], [-1.083, 2.944, 14.238], [-1.967, 5.738, 14.267], [-6.695, 8.627, 14.455], [-0.612, 8.234, 14.76], [2.355, 3.432, 14.933], [-2.475, 10.133, 16.247], [0.332, 5.445, 16.144], [-5.008, 8.821, 16.729], [-2.133, 4.058, 16.626], [-2.972, 6.745, 17.016], [-0.029, 1.935, 17.087], [2.43, 3.334, 18.526], [-0.517, 8.114, 18.512], [-3.207, 8.954, 18.93], [1.573, 6.076, 18.792], [-0.935, 4.725, 19.295], [-5.708, 7.6, 19.358]]}}], "notes_on_the_results": {"notes": ["at electron barriers under 0.11 eV the Fermi level is inside r²SCAN's own conduction band, whose electrons may hold the barrier up", "the search could add or remove atoms at the chemical potentials given, as if from a reservoir, and the interface energy includes what that gained; had the two crystals been their only source, with pure elements left over, the same cells would give 1.13 J/m², or less if those elements reacted in turn"]}, "run_times": ["structure search with the learned potential PET-MAD (106 atoms): 609 s on 16 vCPUs (AMD EPYC).", "r²SCAN relaxation in our DFT code (106 atoms): 112 s on 16 vCPUs (AMD EPYC).", "r²SCAN single point in our DFT code (106 atoms): 468 s on 16 vCPUs (AMD EPYC)."]}